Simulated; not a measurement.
{"formula": "BaCu2O2", "space_group": "I4_1/amd", "property": "orbital make-up of the electronic states", "method": {"name": "r²SCAN, with Löwdin's projections of the states", "program": "our DFT code", "known_error": "In our tests on 61 crystals, our DFT code and VASP agreed within 0.05 eV on a centre and 1 point on a share nine times in ten, but another choice of orbitals often changes a share by 10 to 60% of itself, and typically moves a centre by 0.1 eV, or by 0.3 for an early metal's d and 0.7 for a metal's p."}, "notes": ["Our DFT code projects the states on free atoms' orbitals, made orthogonal by Löwdin's method, and our own script averages over energy, so counts and shares are approximate.", "A shell's centre is the mean energy of the middle 80% of its filled states, over all its element's atoms, and its marks are the means around their 10% and 90% points. Its count includes its share of the bonds, so a formally empty shell has one too.", "What a shell has below the lowest energy that is counted, as in the 2s bands of N, O and F, is left out, so its count can be short.", "Energies are from the valence-band top, and states are counted down to −12 eV, or −17 for Ba 5p. A shell may have gaps between its marks, so its centre is a mean and needn't be a level. Weight in a distant band can pull a mark far out, and the centre too.", "The shares of the highest filled and the lowest empty state are means over any states that are degenerate with them. Those within 0.3 eV can differ, since a flatter band nearby can outweigh that state.", "The rest of the states lies in shells that aren't named, such as most elements' outer s, or in no orbital, as between the atoms. Most metals' empty p shells aren't projected on, so their neighbours' counts and shares take in part of that weight.", "The empty d shell of Ba is projected on for the shares, and not for the counts.", "The d shell of Ba is wide enough to take in part of the neighbours' states, so its weight in the filled states can be too high.", "These states are calculated without spin–orbit coupling, which would split Ba 5p.", "The remaining notes are on the crystal's structure and ground state.", "r²SCAN puts Cu's and Ag's filled d levels too high, so such a compound's gap is typically 0.8 to 1.5 eV too narrow, and can close."], "structure": {"origin_choice": 2, "cell": {"a": 5.729, "c": 10.034}, "sites": [["Ba", "4a", 0, 0.75, 0.125], ["Cu", "8d", 0, 0, 0.5], ["O", "8e", 0, 0.25, 0.1372]], "relaxed_in": "r²SCAN", "starting_structure": "a measured one from the Crystallography Open Database"}, "values": {"filled_shells": {"Ba 5p": {"electrons_per_atom": 5.9, "centre_eV": -12.48, "lower_mark_eV": -12.9, "upper_mark_eV": -11.5}, "Cu 3d": {"electrons_per_atom": 9.6, "centre_eV": -1.74, "lower_mark_eV": -3.9, "upper_mark_eV": -0.6}, "O 2p": {"electrons_per_atom": 5.2, "centre_eV": -3.86, "lower_mark_eV": -5.6, "upper_mark_eV": -0.8}}, "shares_within_0.3_eV_of_the_valence_band_top_percent": {"Cu 3d": 64, "O 2p": 20, "Ba 5d": 2, "the rest": 14}, "shares_within_0.3_eV_of_the_conduction_band_bottom_percent": {"Ba 5d": 90, "Cu 3d": 2, "O 2p": 2, "the rest": 7}, "shares_of_the_highest_filled_state_percent": {"Cu 3d": 63, "O 2p": 20, "the rest": 17}, "shares_of_the_lowest_empty_state_percent": {"Ba 5d": 94, "the rest": 6}}, "ground_state": {"method": "r²SCAN", "program": "our DFT code", "energy_above_hull_meV_per_atom": 0, "magnetic_order": "none"}, "notes_on_the_results": {"notes": ["The highest energy at which Ba 5p holds most of the states is −11.99 eV, and the next band begins 6.00 eV above that."]}, "run_times": {"this_property": ["Our DFT code, r²SCAN single point with density of states, 2 runs (10 atoms, 5×5×5 k-mesh, 11×11×11 k-mesh for the density of states): 11 to 14 s each on 16 vCPUs (Intel Xeon).", "Of these, the runs added for the analysis of the shells used 2.9 vCPU-minutes.", "Of these, the runs added for the analysis of the band edges used 3.7 vCPU-minutes."]}}